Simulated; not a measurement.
{"series": "Responses to fields and strains: HfO2 with 2 X on cation sites and 1 W on cation sites, in a cell of 32 formula units, stress-free", "what_changes": "the element X", "about": "These values are gathered from the members' own records, and the series may have further members that aren't given here. A pair of members is compared in the methods that have both. The methods disagree on it if two put it in opposite orders, each by more than any stated margin, and it's otherwise too close to tell if one is within that margin. Signs are counted likewise. A percentage is null where the mean size is within the margin. Agreement between methods doesn't show that they're right.", "quantities": [{"quantity": "the polar phase's mean static permittivity", "methods_and_checks": ["DFT, for one domain at 0 K, from structures that the learned potential PET-MAD proposed. Each functional has its own relaxations. Against measurements, the static permittivity of stress-free cells in r²SCAN+rVV10 had errors of −31 to +145% (8 values) in HfO2 and its alloys and −11 to +27% (6 values) in ZrO2 and its alloys."], "members": [{"member": "Al", "r²SCAN+rVV10": 22.3, "r²SCAN": 24.5, "PBEsol": 23.6, "LDA": 22.0, "HSE06": 23.7}, {"member": "Sc", "r²SCAN+rVV10": 21.7, "r²SCAN": 22.5, "PBEsol": 23.1, "LDA": 21.8, "HSE06": 21.7}, {"member": "Y", "r²SCAN+rVV10": 21.8, "r²SCAN": 22.6, "PBEsol": 23.2, "LDA": 21.8, "HSE06": 21.8}, {"member": "La", "r²SCAN+rVV10": 23.1, "r²SCAN": 24.2, "PBEsol": 24.6, "LDA": 23.1, "HSE06": 23.5}], "agreement": {"margin": 0.2, "all methods": {"on_each_member's_sign": {"agree": 4, "disagree": 0}, "on_each_pair's_order": {"agree": 2, "disagree": 1, "too_close_to_tell": 3}}, "r²SCAN against r²SCAN+rVV10": {"on_each_member's_sign": {"agree": 4, "disagree": 0}, "on_each_pair's_order": {"agree": 4, "disagree": 1, "too_close_to_tell": 1}, "mean_difference": 1.22, "mean_absolute_difference_as_percent_of_the_mean_size": 5.5, "mean_absolute_difference_in_changes_between_members_as_percent_of_their_mean_size": 95.7}, "PBEsol against r²SCAN+rVV10": {"on_each_member's_sign": {"agree": 4, "disagree": 0}, "on_each_pair's_order": {"agree": 5, "disagree": 0, "too_close_to_tell": 1}, "mean_difference": 1.4, "mean_absolute_difference_as_percent_of_the_mean_size": 6.3, "mean_absolute_difference_in_changes_between_members_as_percent_of_their_mean_size": 12.8}, "LDA against r²SCAN+rVV10": {"on_each_member's_sign": {"agree": 4, "disagree": 0}, "on_each_pair's_order": {"agree": 3, "disagree": 0, "too_close_to_tell": 3}, "mean_difference": -0.05, "mean_absolute_difference_as_percent_of_the_mean_size": 0.4, "mean_absolute_difference_in_changes_between_members_as_percent_of_their_mean_size": 25.5}, "HSE06 against r²SCAN+rVV10": {"on_each_member's_sign": {"agree": 4, "disagree": 0}, "on_each_pair's_order": {"agree": 4, "disagree": 0, "too_close_to_tell": 2}, "mean_difference": 0.45, "mean_absolute_difference_as_percent_of_the_mean_size": 2.0, "mean_absolute_difference_in_changes_between_members_as_percent_of_their_mean_size": 97.9}}}, {"quantity": "the polar phase's e33, in C/m²", "methods_and_checks": ["DFT, for one domain at 0 K, from structures that the learned potential PET-MAD proposed. Each functional has its own relaxations. Signs are for an axis along the polarisation, as counted from the fluorite structure. This quantity wasn't checked against measurements in HfO2 or ZrO2."], "members": [{"member": "Al", "r²SCAN+rVV10": -1.72, "r²SCAN": -2.15, "PBEsol": -1.63, "LDA": -1.66, "HSE06": -2.03}, {"member": "Sc", "r²SCAN+rVV10": -1.44, "r²SCAN": -1.37, "PBEsol": -1.39, "LDA": -1.49, "HSE06": -1.4}, {"member": "Y", "r²SCAN+rVV10": -1.45, "r²SCAN": -1.36, "PBEsol": -1.38, "LDA": -1.5, "HSE06": -1.37}, {"member": "La", "r²SCAN+rVV10": -1.61, "r²SCAN": -1.55, "PBEsol": -1.52, "LDA": -1.64, "HSE06": -1.61}], "agreement": {"margin": 0.015, "all methods": {"on_each_member's_sign": {"agree": 4, "disagree": 0}, "on_each_pair's_order": {"agree": 5, "disagree": 0, "too_close_to_tell": 1}}, "r²SCAN against r²SCAN+rVV10": {"on_each_member's_sign": {"agree": 4, "disagree": 0}, "on_each_pair's_order": {"agree": 5, "disagree": 0, "too_close_to_tell": 1}, "mean_difference": -0.0525, "mean_absolute_difference_as_percent_of_the_mean_size": 10.5, "mean_absolute_difference_in_changes_between_members_as_percent_of_their_mean_size": 157.0}, "PBEsol against r²SCAN+rVV10": {"on_each_member's_sign": {"agree": 4, "disagree": 0}, "on_each_pair's_order": {"agree": 5, "disagree": 0, "too_close_to_tell": 1}, "mean_difference": 0.075, "mean_absolute_difference_as_percent_of_the_mean_size": 4.8, "mean_absolute_difference_in_changes_between_members_as_percent_of_their_mean_size": 14.0}, "LDA against r²SCAN+rVV10": {"on_each_member's_sign": {"agree": 4, "disagree": 0}, "on_each_pair's_order": {"agree": 5, "disagree": 0, "too_close_to_tell": 1}, "mean_difference": -0.0175, "mean_absolute_difference_as_percent_of_the_mean_size": 3.1, "mean_absolute_difference_in_changes_between_members_as_percent_of_their_mean_size": 35.0}, "HSE06 against r²SCAN+rVV10": {"on_each_member's_sign": {"agree": 4, "disagree": 0}, "on_each_pair's_order": {"agree": 5, "disagree": 0, "too_close_to_tell": 1}, "mean_difference": -0.0475, "mean_absolute_difference_as_percent_of_the_mean_size": 6.9, "mean_absolute_difference_in_changes_between_members_as_percent_of_their_mean_size": 121.0}}}, {"quantity": "the polar phase's d33 with its plane clamped, in pm/V", "methods_and_checks": ["DFT, for one domain at 0 K, from structures that the learned potential PET-MAD proposed. Each functional has its own relaxations. Signs are for an axis along the polarisation, as counted from the fluorite structure. This quantity wasn't checked against measurements in HfO2 or ZrO2."], "members": [{"member": "Al", "note": "Its own record lists a doubt. The polar phase's softest strain has a modulus of 82 GPa in r²SCAN+rVV10, 61 GPa in r²SCAN, 77 GPa in PBEsol, 87 GPa in LDA and 44 GPa in HSE06, so the constants d that involve it are uncertain.", "r²SCAN+rVV10": -4.33, "r²SCAN": -5.9, "PBEsol": -4.29, "LDA": -4.16, "HSE06": -5.45}, {"member": "Sc", "r²SCAN+rVV10": -3.63, "r²SCAN": -3.42, "PBEsol": -3.64, "LDA": -3.77, "HSE06": -3.47}, {"member": "Y", "r²SCAN+rVV10": -3.73, "r²SCAN": -3.46, "PBEsol": -3.69, "LDA": -3.88, "HSE06": -3.44}, {"member": "La", "r²SCAN+rVV10": -4.33, "r²SCAN": -4.14, "PBEsol": -4.23, "LDA": -4.44, "HSE06": -4.26}], "agreement": {"margin": 0.05, "all methods": {"on_each_member's_sign": {"agree": 4, "disagree": 0}, "on_each_pair's_order": {"agree": 4, "disagree": 1, "too_close_to_tell": 1}}, "r²SCAN against r²SCAN+rVV10": {"on_each_member's_sign": {"agree": 4, "disagree": 0}, "on_each_pair's_order": {"agree": 4, "disagree": 0, "too_close_to_tell": 2}, "mean_difference": -0.225, "mean_absolute_difference_as_percent_of_the_mean_size": 14.0, "mean_absolute_difference_in_changes_between_members_as_percent_of_their_mean_size": 205.2}, "PBEsol against r²SCAN+rVV10": {"on_each_member's_sign": {"agree": 4, "disagree": 0}, "on_each_pair's_order": {"agree": 4, "disagree": 0, "too_close_to_tell": 2}, "mean_difference": 0.0425, "mean_absolute_difference_as_percent_of_the_mean_size": 1.2, "mean_absolute_difference_in_changes_between_members_as_percent_of_their_mean_size": 12.2}, "LDA against r²SCAN+rVV10": {"on_each_member's_sign": {"agree": 4, "disagree": 0}, "on_each_pair's_order": {"agree": 5, "disagree": 0, "too_close_to_tell": 1}, "mean_difference": -0.0575, "mean_absolute_difference_as_percent_of_the_mean_size": 3.6, "mean_absolute_difference_in_changes_between_members_as_percent_of_their_mean_size": 36.7}, "HSE06 against r²SCAN+rVV10": {"on_each_member's_sign": {"agree": 4, "disagree": 0}, "on_each_pair's_order": {"agree": 4, "disagree": 0, "too_close_to_tell": 2}, "mean_difference": -0.15, "mean_absolute_difference_as_percent_of_the_mean_size": 10.2, "mean_absolute_difference_in_changes_between_members_as_percent_of_their_mean_size": 160.0}}}, {"quantity": "the tetragonal phase's mean static permittivity", "methods_and_checks": ["DFT, for one domain at 0 K, from structures that the learned potential PET-MAD proposed. Each functional has its own relaxations. Against measurements, the static permittivity of stress-free cells in r²SCAN+rVV10 had errors of −31 to +145% (8 values) in HfO2 and its alloys and −11 to +27% (6 values) in ZrO2 and its alloys."], "members": [{"member": "Al", "note": "In every method the tetragonal cell has distorted with the cell's own period, and only 24 to 34% of the Hf and Zr that could have eight bonds keep them. That can halve its permittivity.", "r²SCAN+rVV10": 27.8, "r²SCAN": 24.3, "PBEsol": 26.8, "LDA": 29.3, "HSE06": 22.2}, {"member": "Sc", "note": "In r²SCAN and HSE06 the tetragonal cell has distorted with the cell's own period, and only 41 to 45% of the Hf and Zr that could have eight bonds keep them. That can halve its permittivity. The other methods are in a less distorted form. The tetragonal phase's ions don't respond linearly to fields of ±1 MV/cm in r²SCAN+rVV10, so its linear values may hold only for much smaller ones.", "r²SCAN+rVV10": 65.1, "r²SCAN": 30.8, "PBEsol": 73.7, "LDA": 57.8, "HSE06": 28.5}, {"member": "Y", "note": "In every method the tetragonal cell has distorted with the cell's own period, and only 34 to 76% of the Hf and Zr that could have eight bonds keep them. That can halve its permittivity. The tetragonal phase's atoms moved further after its cell was relaxed, which leaves a stress of 2.5 GPa in PBEsol.", "r²SCAN+rVV10": 47.2, "r²SCAN": 56.5, "PBEsol": 32.4, "LDA": 29.2, "HSE06": 45.0}, {"member": "La", "note": "In every method the tetragonal cell has distorted with the cell's own period, and only 38 to 59% of the Hf and Zr that could have eight bonds keep them. That can halve its permittivity.", "r²SCAN+rVV10": 47.1, "r²SCAN": 44.1, "PBEsol": 45.0, "LDA": 29.7, "HSE06": 44.3}], "agreement": {"margin": 0.3, "all methods": {"on_each_member's_sign": {"agree": 4, "disagree": 0}, "on_each_pair's_order": {"agree": 2, "disagree": 3, "too_close_to_tell": 1}}, "r²SCAN against r²SCAN+rVV10": {"on_each_member's_sign": {"agree": 4, "disagree": 0}, "on_each_pair's_order": {"agree": 3, "disagree": 2, "too_close_to_tell": 1}, "mean_difference": -7.88, "mean_absolute_difference_as_percent_of_the_mean_size": 26.8, "mean_absolute_difference_in_changes_between_members_as_percent_of_their_mean_size": 117.2}, "PBEsol against r²SCAN+rVV10": {"on_each_member's_sign": {"agree": 4, "disagree": 0}, "on_each_pair's_order": {"agree": 5, "disagree": 0, "too_close_to_tell": 1}, "mean_difference": -2.32, "mean_absolute_difference_as_percent_of_the_mean_size": 14.2, "mean_absolute_difference_in_changes_between_members_as_percent_of_their_mean_size": 63.7}, "LDA against r²SCAN+rVV10": {"on_each_member's_sign": {"agree": 4, "disagree": 0}, "on_each_pair's_order": {"agree": 4, "disagree": 0, "too_close_to_tell": 2}, "mean_difference": -10.3, "mean_absolute_difference_as_percent_of_the_mean_size": 23.6, "mean_absolute_difference_in_changes_between_members_as_percent_of_their_mean_size": 61.3}, "HSE06 against r²SCAN+rVV10": {"on_each_member's_sign": {"agree": 4, "disagree": 0}, "on_each_pair's_order": {"agree": 3, "disagree": 2, "too_close_to_tell": 1}, "mean_difference": -11.8, "mean_absolute_difference_as_percent_of_the_mean_size": 25.2, "mean_absolute_difference_in_changes_between_members_as_percent_of_their_mean_size": 94.6}}}, {"quantity": "the monoclinic phase's mean static permittivity", "methods_and_checks": ["DFT, for one domain at 0 K, from structures that the learned potential PET-MAD proposed. Each functional has its own relaxations. Against measurements, the static permittivity of stress-free cells in r²SCAN+rVV10 had errors of −31 to +145% (8 values) in HfO2 and its alloys and −11 to +27% (6 values) in ZrO2 and its alloys."], "members": [{"member": "Al", "r²SCAN+rVV10": 17.9, "r²SCAN": 18.3, "PBEsol": 18.8, "LDA": 18.0, "HSE06": 17.7}, {"member": "Sc", "r²SCAN+rVV10": 17.9, "r²SCAN": 18.2, "PBEsol": 18.8, "LDA": 18.0, "HSE06": 17.6}, {"member": "Y", "r²SCAN+rVV10": 17.9, "r²SCAN": 18.4, "PBEsol": 18.9, "LDA": 18.0, "HSE06": 17.7}, {"member": "La", "r²SCAN+rVV10": 18.8, "r²SCAN": 19.6, "PBEsol": 19.8, "LDA": 18.8, "HSE06": 19.0}], "agreement": {"margin": 0.2, "all methods": {"on_each_member's_sign": {"agree": 4, "disagree": 0}, "on_each_pair's_order": {"agree": 3, "disagree": 0, "too_close_to_tell": 3}}, "r²SCAN against r²SCAN+rVV10": {"on_each_member's_sign": {"agree": 4, "disagree": 0}, "on_each_pair's_order": {"agree": 3, "disagree": 0, "too_close_to_tell": 3}, "mean_difference": 0.5, "mean_absolute_difference_as_percent_of_the_mean_size": 2.8, "mean_absolute_difference_in_changes_between_members_as_percent_of_their_mean_size": 59.3}, "PBEsol against r²SCAN+rVV10": {"on_each_member's_sign": {"agree": 4, "disagree": 0}, "on_each_pair's_order": {"agree": 3, "disagree": 0, "too_close_to_tell": 3}, "mean_difference": 0.95, "mean_absolute_difference_as_percent_of_the_mean_size": 5.2, "mean_absolute_difference_in_changes_between_members_as_percent_of_their_mean_size": 14.8}, "LDA against r²SCAN+rVV10": {"on_each_member's_sign": {"agree": 4, "disagree": 0}, "on_each_pair's_order": {"agree": 3, "disagree": 0, "too_close_to_tell": 3}, "mean_difference": 0.075, "mean_absolute_difference_as_percent_of_the_mean_size": 0.4, "mean_absolute_difference_in_changes_between_members_as_percent_of_their_mean_size": 11.1}, "HSE06 against r²SCAN+rVV10": {"on_each_member's_sign": {"agree": 4, "disagree": 0}, "on_each_pair's_order": {"agree": 3, "disagree": 0, "too_close_to_tell": 3}, "mean_difference": -0.125, "mean_absolute_difference_as_percent_of_the_mean_size": 1.2, "mean_absolute_difference_in_changes_between_members_as_percent_of_their_mean_size": 55.6}}}]}